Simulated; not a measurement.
{"formula": "La2Zn2Sn3", "space_group": "Cmcm", "property": "relaxed structure and formation energy", "method": {"name": "r²SCAN", "program": "dft", "known_error": "On alloys and other crystals with few anions or none in our tests, it missed measured formation enthalpies by 0.05 eV per atom and volumes by 1.5% on average. Its competing phases and elements may have used any of our builds. Put on one zero, their energies agreed within 0.13 meV per atom in nine of ten, but about one magnetic run in fifty ended in another state."}, "notes": ["The values with spin–orbit coupling rest on a further run, with no atom moved. All the others leave it out.", "The hull is built from a list of measured and predicted phases of these elements, in the same method. Most of those were relaxed by a learned potential and then loosely by DFT, which in a few left the potential's cell as it was.", "The states at the Fermi level are averaged over about 0.1 eV.", "A label such as La1 counts that element's sites, in the structure's order.", "The formation energy is relative to double hcp La, hcp Zn and grey Sn.", "Our list of phases has no other structure of this formula, so none was compared.", "r²SCAN puts grey tin, the reference for Sn, about 0.1 eV per atom too far below white tin, the metal (against the real difference in Mehl et al., arXiv:2010.07168). So a metal's formation energy can be about 0.1 eV too high for each Sn atom, as our fit to measured intermetallics also finds, with a wide scatter. That changes its energy above the hull only where elemental Sn is a competing phase."], "structure": {"cell": {"a": 4.702, "b": 21.54, "c": 7.18}, "sites": [["La", "4c", 0, 0.0348, 0.25], ["La", "4c", 0, 0.836, 0.25], ["Zn", "8f", 0, 0.3061, 0.5484], ["Sn", "4c", 0, 0.2119, 0.25], ["Sn", "8f", 0, 0.4277, 0.049]], "relaxed_in": "r²SCAN", "before_relaxation": {"source": "a calculated one from the Alexandria database", "space_group": "Cmcm", "cell": {"a": 4.737, "b": 21.4, "c": 7.205}, "sites": [["La", "4c", 0, 0.0322, 0.25], ["La", "4c", 0, 0.8359, 0.25], ["Zn", "8f", 0, 0.3006, 0.5367], ["Sn", "4c", 0, 0.2009, 0.25], ["Sn", "8f", 0, 0.427, 0.0468]]}}, "values": {"formation_energy_eV_per_atom": -0.6, "energy_above_hull_meV_per_atom": 66, "cohesive_energy_eV_per_atom": 3.54, "band_gap_eV": 0.0, "states_at_fermi_level_per_eV_per_atom": 0.22, "unenhanced_sommerfeld_coefficient_mJ_per_K2_per_mol_of_atoms": 0.53, "density_g_per_cm3": 6.98, "volume_Å3_per_atom": 25.97, "magnetic_order": "none", "formation_energy_with_spin_orbit_eV_per_atom": -0.602, "band_gap_with_spin_orbit_eV": 0.0, "states_at_fermi_level_with_spin_orbit_per_eV_per_atom": 0.22, "dimensions_of_bonding": 3, "is_polar": false, "nearest_neighbours_Å": {"Zn–Sn": 2.71, "La–Zn": 3.25, "La–Sn": 3.29}, "neighbours": {"La1": "9 Sn (4 at 3.29, 4 at 3.60 and 1 at 3.81 Å) and 2 La at 3.89 Å", "La2": "6 Zn (4 at 3.25 and 2 at 3.39 Å) and 8 Sn (4 at 3.39, 2 at 3.56 and 2 at 3.74 Å)", "Zn": "4 Sn (1 at 2.71, 2 at 2.79 and 1 at 2.95 Å), 1 Zn at 2.89 Å and 3 La (2 at 3.25 and 1 at 3.39 Å)", "Sn1": "6 Zn (4 at 2.79 and 2 at 2.95 Å) and 5 La (2 at 3.56, 2 at 3.74 and 1 at 3.81 Å)", "Sn2": "1 Zn at 2.71 Å, 2 Sn at 2.89 and 3.19 Å and 6 La (2 at 3.29, 2 at 3.39 and 2 at 3.60 Å)"}, "lowest_mixture_of_other_formulas": [{"formula": "LaZnSn", "space_group": "P6_3/mmc", "share_of_atoms": 0.623, "formation_energy_eV_per_atom": -0.77, "structure_is_from": "the Materials Project"}, {"formula": "La2Zn3Sn6", "space_group": "Cmcm", "share_of_atoms": 0.286, "formation_energy_eV_per_atom": -0.445, "structure_is_by_analogy": true}, {"formula": "La2Sn5", "space_group": "Cmmm", "share_of_atoms": 0.091, "formation_energy_eV_per_atom": -0.641, "structure_is_from": "the Materials Project"}], "energy_above_that_mixture_meV_per_atom": 66}, "notes_on_the_results": {"notes": ["DFT reaches this structure both by itself and after a learned potential has taken the relaxation's first steps. No distortion of lower symmetry was looked for, except any that an order of spins or orbitals brings, so the crystal may be unstable against one.", "No lower state came from starting with parallel spins.", "It has no gap, as the valence and conduction bands overlap, by at least 0.57 eV.", "With spin–orbit coupling it has no gap, as the valence and conduction bands overlap by at least 0.52 eV. Without it there is none, as they overlap by at least 0.57 eV. The two overlaps come from different k-points, so a change in them needn't all be the coupling's."]}, "run_times": {"relaxation_and_ground_state": ["The learned potential PET-MAD, first guess at the structure, which DFT may not use (14 atoms): 16 s on 4 vCPUs (AMD EPYC).", "r²SCAN single point, 3 runs (14 atoms): from 23 s (135 k-points, light settings) to 32 s (36 k-points, spin-polarised) on 4 vCPUs (Intel Xeon), summing to 83 s.", "r²SCAN single point, 3 runs (14 atoms): from 17 s (135 k-points, spin-polarised, light settings) to 26 s (288 k-points) on 16 vCPUs (Intel Xeon), summing to 62 s.", "r²SCAN relaxation, 2 runs (14 atoms, 6 steps): 18 s (48 k-points) and 27 s (135 k-points) on 16 vCPUs (Intel Xeon).", "r²SCAN single point with band energies, 4 runs (14 atoms, 120 k-points): from 21 s (bands at 40 k-points) to 64 s (bands at 378 k-points) on 16 vCPUs (Intel Xeon), summing to 2.3 min.", "r²SCAN single point with density of states (14 atoms, 48 k-points, 384-point k-mesh for the density of states): 11 s on 16 vCPUs (Intel Xeon).", "r²SCAN+SOC single point with density of states (14 atoms, 48 k-points, 384-point k-mesh for the density of states): 50 s on 16 vCPUs (Intel Xeon).", "r²SCAN+SOC single point with band energies (14 atoms, 48 k-points, bands at 14 k-points): 37 s on 16 vCPUs (Intel Xeon).", "Together these used 98 vCPU-minutes."]}}